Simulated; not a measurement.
{"formula": "Mg2RuSi2", "space_group": "C2/m", "property": "Bader charges", "method": {"name": "r²SCAN, with Bader's analysis of the density", "program": "our DFT code", "known_error": "In our tests on over 100 crystals, our DFT code's and VASP's mean charges of an element differed by 0.01 e in the median, and by about 0.3 e at most, in perchlorates, where our DFT code's match a calculation with all the electrons."}, "notes": ["Sites are numbered by element in the order of the structure's list, and are given only where an element's atoms differ by 0.05 e or more.", "A Bader charge is not an oxidation state: in a salt it's usually smaller, and in an alloy it also counts how the atoms share the space.", "Our own script averages the atoms' charges, and gives any maximum of the density on a bond between two like atoms of a non-metal or metalloid to those atoms.", "Electrons between the atoms, as in an electride, count as an atom's unless the density has a maximum there."], "values": {"mean_charges_e": {"Mg": 1.59, "Ru": -1.74, "Si": -0.72}, "charges_of_unlike_sites_e": {"Si1": -0.05, "Si2": -1.39}, "mean_basin_volumes_Å3": {"Mg": 6.4, "Ru": 24.7, "Si": 23.3}}, "structure": {"cell": {"a": 9.853, "b": 4.043, "c": 9.606, "beta": 118.5}, "sites": [["Mg", "4i", 0.0081, 0, 0.1786], ["Mg", "4i", 0.1957, 0, 0.6112], ["Ru", "4i", 0.2745, 0, 0.1307], ["Si", "4i", 0.3607, 0, 0.9392], ["Si", "4i", 0.4975, 0, 0.6208]], "relaxed_in": "r²SCAN", "starting_structure": "a calculated one from the Alexandria database"}, "ground_state": {"method": "r²SCAN", "program": "our DFT code", "energy_above_hull_meV_per_atom": 30, "magnetic_order": "none"}, "run_times": {"this_property": ["Our DFT code, r²SCAN single point with Bader charges (10 atoms, 540 k-points): 12 s on 16 vCPUs (AMD EPYC)."]}}